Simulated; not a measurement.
{"formula": "Dy2Pt9Ge3", "space_group": "C2/c", "property": "electric field gradients and quadrupole couplings", "method": {"name": "r²SCAN", "program": "our DFT code", "known_error": "These runs use's own PAW data, which differ from the ground state's."}, "notes": ["The gradients are for atoms at rest. Vzz is the tensor's principal value of largest size. A coupling is the size of eQVzz/h, for the isotope's tabulated quadrupole moment Q (Stone, IAEA, INDC(NDS)-0833, 2021). A site's number counts its element's sites in the structure's order.", "Spin–orbit coupling is left out, which can move the gradients at and beside Pt. In our tests it moved some heavy elements' by next to nothing, and Bi's in Bi₂Se₃ by over half.", "In our tests on five metals of lanthanides with 4f in the core, each relaxed in both codes, our DFT code's and VASP's gradients at atoms other than the lanthanide and Pt differed by up to a quarter, and small ones and their asymmetries by more.", "Any hyperfine field from the 4f moments of Dy is left out.", "The remaining notes are on the crystal's structure and ground state.", "Dy is calculated as trivalent, with its 4f electrons held in the core, so their moment and levels are left out. Its PAW file is pslibrary's, regenerated with an added f projector that was set by agreement with VASP.", "The ground state's values with spin–orbit coupling are our DFT code's without it, plus the changes that VASP finds in r²SCAN, since our DFT code can't add it with our PAW files that hold 4f electrons in the core."], "caution": "Some of these results are doubtful; see the notes after them.", "values": {"sites": {"Dy": {"Vzz_1e21_V_per_m2": null}, "Pt1": {"Vzz_1e21_V_per_m2": -15.5, "asymmetry": 0.82, "Vzz_axis": "along a"}, "Pt2": {"Vzz_1e21_V_per_m2": -10.5, "asymmetry": 0.19, "Vzz_axis": "at 34° to its shortest bond (to Ge)"}, "Pt3": {"Vzz_1e21_V_per_m2": -15.3, "asymmetry": 0.38, "Vzz_axis": "at 87° to its shortest bond (to Ge)"}, "Pt4": {"Vzz_1e21_V_per_m2": -11.4, "asymmetry": 0.83, "Vzz_axis": "at 31° to its shortest bond (to Ge)"}, "Pt5": {"Vzz_1e21_V_per_m2": -11.3, "asymmetry": 0.07, "Vzz_axis": "at 32° to its shortest bond (to Ge)"}, "Ge1": {"Vzz_1e21_V_per_m2": 7.14, "asymmetry": 0.83, "isotope": "73Ge", "quadrupole_coupling_size_MHz": 33.8, "highest_NQR_line_MHz": 5.31}, "Ge2": {"Vzz_1e21_V_per_m2": 5.84, "asymmetry": 0.37, "isotope": "73Ge", "quadrupole_coupling_size_MHz": 27.7, "highest_NQR_line_MHz": 4.56}}}, "structure": {"cell": {"a": 13.406, "b": 7.776, "c": 10.052, "beta": 116.72}, "sites": [["Dy", "8f", 0.1688, 0.0851, 0.2515], ["Pt", "4e", 0, 0.3654, 0.25], ["Pt", "8f", 0.0598, 0.0832, 0.9248], ["Pt", "8f", 0.1058, 0.307, 0.7423], ["Pt", "8f", 0.1138, 0.4112, 0.0792], ["Pt", "8f", 0.2227, 0.4186, 0.4208], ["Ge", "4c", 0.25, 0.25, 0], ["Ge", "8f", 0.0899, 0.2286, 0.4974]], "relaxed_in": "r²SCAN", "starting_structure": "a calculated one from the Materials Project"}, "ground_state": {"method": "r²SCAN", "program": "our DFT code", "energy_above_hull_meV_per_atom": 12, "magnetic_order_without_4f_moments": "none"}, "notes_on_the_results": {"notes": ["In 10²¹ V/m², Vzz comes out as −4.83 (asymmetry 0.22) at Dy. That isn't given as a value, since the 4f electrons are frozen as a round shell, which leaves out their own gradient.", "By Löwdin's projections in our DFT code, Pt1's d orbitals hold 9.00 electrons, and dxy + dx²−y² − (dxz + dyz)/2 − dz² is +0.06, with z along the axis of Vzz; Pt3's d orbitals hold 9.00 electrons, and dxy + dx²−y² − (dxz + dyz)/2 − dz² is +0.05, with z along the axis of Vzz; Pt4's d orbitals hold 9.09 electrons, and dxy + dx²−y² − (dxz + dyz)/2 − dz² is +0.06, with z along the axis of Vzz. These counts move charge from anions to cations, so they compare only between sites with like neighbours, and to about 0.03 electron. A positive imbalance makes Vzz more positive, but uneven p orbitals, which aren't counted, often outweigh it.", "The gradient at Pt1, Pt2, Pt3, Pt4 and Pt5 is what is left of large parts that cancel.", "At Ge1 and Ge2, a coarser mesh of k-points may change the gradient by up to a quarter, or by 0.04 × 10²¹ V/m² where it is small.", "We haven't compared a gradient at Pt1, Pt2, Pt3, Pt4 and Pt5 with measurement, so the known error doesn't cover it.", "Where the asymmetry is near 1, Vzz's sign and axis say little."]}, "run_times": {"this_property": ["Our DFT code, r²SCAN single point with electric field gradients (28 atoms, 240 k-points): 2.3 min on 16 vCPUs (Intel Xeon).", "Our DFT code, r²SCAN single point with electric field gradients on a coarser k-mesh as a check (28 atoms, 108 k-points): 4.6 min on 4 vCPUs (Intel Xeon).", "Our DFT code, r²SCAN single point (28 atoms, 192 k-points): 1.8 min on 16 vCPUs (Intel Xeon).", "Together these used 84 vCPU-minutes."]}}